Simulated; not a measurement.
{"formula": "Pb2BiVO6", "space_group": "Pnma", "property": "orbital make-up of the electronic states", "method": {"name": "r²SCAN, with Löwdin's projections of the states", "program": "our DFT code", "known_error": "In our tests on 61 crystals, our DFT code and VASP agreed within 0.05 eV on a centre and 1 point on a share nine times in ten, but another choice of orbitals often changes a share by 10 to 60% of itself, and typically moves a centre by 0.1 eV, or by 0.3 for an early metal's d and 0.7 for a metal's p."}, "notes": ["Our DFT code projects the states on free atoms' orbitals, made orthogonal by Löwdin's method, and our own script averages over energy, so counts and shares are approximate.", "A shell's centre is the mean energy of the middle 80% of its filled states, over all its element's atoms, and its marks are the means around their 10% and 90% points. Its count includes its share of the bonds, so a formally empty shell has one too.", "What a shell has below the lowest energy that is counted, as in the 2s bands of N, O and F, is left out, so its count can be short.", "Energies are from the valence-band top, and states are counted down to −12 eV, or −17 for Pb 6s and Bi 6s. A shell may have gaps between its marks, so its centre is a mean and needn't be a level. Weight in a distant band can pull a mark far out, and the centre too.", "The shares of the highest filled and the lowest empty state are means over any states that are degenerate with them. Those within 0.3 eV can differ, since a flatter band nearby can outweigh that state.", "The rest of the states lies in shells that aren't named, such as most elements' outer s, or in no orbital, as between the atoms. Most metals' empty p shells aren't projected on, so their neighbours' counts and shares take in part of that weight.", "These states are calculated without spin–orbit coupling, which would split Bi 6p and Pb 6p.", "The remaining notes are on the crystal's structure and ground state.", "With spin–orbit coupling a gap in r²SCAN is usually too narrow, so it needn't be nearer the real one than the gap without."], "caution": "The crystal's structure or ground state is in some doubt; see the notes after the results.", "values": {"filled_shells": {"Pb 6s": {"electrons_per_atom": 1.8, "centre_eV": -5.38, "lower_mark_eV": -7.0, "upper_mark_eV": -0.5}, "Pb 6p": {"electrons_per_atom": 1.0, "centre_eV": -2.75, "lower_mark_eV": -4.3, "upper_mark_eV": -0.7}, "Bi 6s": {"electrons_per_atom": 1.8, "centre_eV": -8.12, "lower_mark_eV": -9.7, "upper_mark_eV": -0.7}, "Bi 6p": {"electrons_per_atom": 1.3, "centre_eV": -3.35, "lower_mark_eV": -4.5, "upper_mark_eV": -0.9}, "V 3d": {"electrons_per_atom": 3.0, "centre_eV": -3.31, "lower_mark_eV": -4.6, "upper_mark_eV": -1.8}, "O 2p": {"electrons_per_atom": 4.9, "centre_eV": -2.35, "lower_mark_eV": -4.7, "upper_mark_eV": -0.7}}, "shares_within_0.3_eV_of_the_valence_band_top_percent": {"O 2p": 71, "Pb 6s": 10, "Bi 6s": 8, "Pb 6p": 4, "Bi 6p": 3, "V 3d": 2, "the rest": 2}, "shares_within_0.3_eV_of_the_conduction_band_bottom_percent": {"V 3d": 30, "Bi 6p": 24, "Pb 6p": 22, "O 2p": 11, "Bi 6s": 3, "Pb 6s": 1, "the rest": 9}, "shares_of_the_highest_filled_state_percent": {"O 2p": 71, "Pb 6s": 17, "Pb 6p": 4, "Bi 6s": 3, "V 3d": 2, "Bi 6p": 1, "the rest": 2}, "shares_of_the_lowest_empty_state_percent": {"Bi 6p": 40, "Pb 6p": 25, "V 3d": 8, "O 2p": 7, "Bi 6s": 5, "Pb 6s": 2, "the rest": 13}}, "structure": {"cell": {"a": 12.168, "b": 5.809, "c": 9.817}, "sites": [["Pb", "4c", 0.1179, 0.25, 0.2095], ["Pb", "4c", 0.0909, 0.25, 0.7826], ["Bi", "4c", 0.4082, 0.25, 0.0166], ["V", "4c", 0.2897, 0.25, 0.5435], ["O", "4c", 0.2475, 0.25, 0.3784], ["O", "4c", 0.4279, 0.25, 0.5655], ["O", "8d", -0.0035, 0.0003, 0.6408], ["O", "8d", 0.2661, 0.5162, 0.1266]], "relaxed_in": "r²SCAN", "starting_structure": "a calculated one from the Materials Project"}, "ground_state": {"method": "r²SCAN", "program": "our DFT code", "energy_above_hull_meV_per_atom": 20, "magnetic_order": "none"}, "notes_on_the_results": {"notes": ["The remaining notes are on the crystal's structure and ground state.", "The crystal's relaxation moved far from the starting structure.", "Another structure of this formula, one from the Materials Project in space group P2_1/c, lies 20 meV per atom below the crystal.", "The ground state's band edges weren't searched for again with spin–orbit coupling, so its gap with that may be too wide.", "Without spin–orbit coupling, a wide gap in r²SCAN of an oxide of Bi is typically within about 10% of the measured edge of absorption."]}, "run_times": {"this_property": ["Our DFT code, r²SCAN single point with density of states (40 atoms, 45 k-points, 300-point k-mesh for the density of states): 2.5 min on 16 vCPUs (Intel Xeon)."]}}